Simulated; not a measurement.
{"formula": "CrMnFeGe", "space_group": "F-43m", "property": "Bader charges", "method": {"name": "r²SCAN, with Bader's analysis of the density", "program": "our DFT code", "known_error": "In our tests on over 100 crystals, our DFT code's and VASP's mean charges of an element differed by 0.01 e in the median, and by about 0.3 e at most, in perchlorates, where our DFT code's match a calculation with all the electrons."}, "notes": ["A Bader charge is not an oxidation state: in a salt it's usually smaller, and in an alloy it also counts how the atoms share the space.", "Our own script averages the atoms' charges, and gives any maximum of the density on a bond between two like atoms of a non-metal or metalloid to those atoms.", "Electrons between the atoms, as in an electride, count as an atom's unless the density has a maximum there.", "The remaining notes are on the crystal's structure and ground state.", "r²SCAN puts the magnetic metals Cr, Fe and Co too low in energy beside many of their compounds, so one that has been made can seem unstable, most of all where that element is among its competing phases.", "r²SCAN can give a metal moments that are too large, or that the real one lacks, and can choose the wrong order."], "values": {"mean_charges_e": {"Cr": 0.47, "Mn": 0.33, "Fe": -0.19, "Ge": -0.62}, "mean_basin_volumes_Å3": {"Cr": 11.2, "Mn": 11.4, "Fe": 12.3, "Ge": 15.7}}, "structure": {"cell": {"a": 5.868}, "sites": [["Cr", "4a", 0, 0, 0], ["Mn", "4c", 0.25, 0.25, 0.25], ["Fe", "4b", 0.5, 0.5, 0.5], ["Ge", "4d", 0.75, 0.75, 0.75]], "relaxed_in": "r²SCAN", "starting_structure": "a calculated one from the Open Quantum Materials Database"}, "ground_state": {"method": "r²SCAN", "program": "our DFT code", "energy_above_hull_meV_per_atom": 70, "magnetic_order": "ferrimagnetic"}, "run_times": {"this_property": ["Our DFT code, r²SCAN single point with Bader charges (4 atoms, 16×16×16 k-mesh, spin-polarised): 62 s on 4 vCPUs (AMD EPYC)."]}}